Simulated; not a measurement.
{"subject": "3C-SiC with Al on 3.12% of the Si sites (1.5×10²¹ cm⁻³)", "series": ["Dopants on 3.12% of the Si sites of 3C-SiC (1.5×10²¹ cm⁻³)", "Al on Si in 3C-SiC"], "host": {"name": "3C-SiC", "space_group": "F-43m", "conventional_vectors_ang": {"a": [4.357, 0.0, 0.0], "b": [0.0, 0.0, 4.357], "c": [0.0, -4.357, 0.0]}, "about": "Its lattice was relaxed beforehand in our DFT code, with r²SCAN.", "conduction_edge_at": "X", "valence_edge_at": "Γ"}, "cell": {"about": "One neutral dopant in a periodic cell with the undoped lattice, so the dopants form an ordered array, all of them substitutional, with no pairs, clusters or compensating defects. It doesn't show whether so much can be dissolved, or how much of it would be active in a real sample. In particular, one neutral dopant can't form a negative DX centre by taking another's electron.", "formula": "Si31C32Al", "nearest_dopants_apart_ang": 8.7, "vectors_ang": [[8.713, 0.0, 0.0], [0.0, 8.713, 0.0], [0.0, 0.0, 8.713]]}, "structure": {"method": "r²SCAN in VASP 6.6.1 (our patched build), on a k-mesh of 3×3×3, through Γ, with our own optimiser. PBEsol first relaxed 6 starts with no symmetry in a cell of 64 atoms: the dopant on its site, with its neighbours moved out or in, with a bond broken in either of two ways, and shaken. r²SCAN then relaxed the lowest few there, each with the symmetry that it nearly had, and the best once more with no symmetry and a bond stretched. A form with less symmetry is taken only if it's lower by about 0.03 eV. In r²SCAN, a dopant whose valence differs from the replaced atom's began with a moment, and unless one is given lost it, or was lower without it. A hybrid's own relaxation, which wasn't run, might trap a carrier that this leaves free.", "site": "Si site, beside 4 C", "point_group": "-43m", "keeps_the_site's_symmetry": true, "dopant's_move_ang": 0.0, "bonds_ang": ["C 1.973", "C 1.973", "C 1.973", "C 1.973"], "the_replaced_atom's_bonds_ang": ["C 1.887", "C 1.887", "C 1.887", "C 1.887"], "atoms_near_the_dopant_ang": ["Al 0.000 0.000 0.000", "C 1.139 -1.139 -1.139", "C 1.139 1.139 1.139", "C -1.139 -1.139 1.139", "C -1.139 1.139 -1.139", "Si 0.011 2.178 2.178", "Si -0.011 2.178 -2.178", "Si -0.011 -2.178 2.178", "Si 0.011 -2.178 -2.178", "Si 2.178 0.011 2.178", "Si 2.178 -0.011 -2.178", "Si 2.178 2.178 0.011", "Si 2.178 -2.178 -0.011", "Si -2.178 -0.011 2.178", "Si -2.178 0.011 -2.178", "Si -2.178 2.178 -0.011", "Si -2.178 -2.178 0.011", "C 1.089 -1.089 3.267", "C 1.089 1.089 -3.268", "C 1.089 3.267 -1.089", "C 1.089 -3.268 1.089", "C 3.267 -1.089 1.089", "C 3.267 1.089 -1.089", "C -3.268 -1.089 -1.089", "C -3.268 1.089 1.089", "C -1.089 -1.089 -3.268", "C -1.089 1.089 3.267", "C -1.089 3.267 1.089", "C -1.089 -3.268 -1.089"]}, "lattice_strain": {"method": "r²SCAN in VASP 6.6.1 (our patched build): the doped cell's stress, less the undoped cell's and corrected for the plane waves' cutoff and the forces left on its atoms, over the host's stiffness. This is the strain that would free the cell, to first order, averaged over the dopant's orientations. It includes the free carriers' own effect. The bands below are at the undoped lattice, and the gap's further change is the undoped host's under this strain, in r²SCAN.", "known_error": "Against measured lattices, for 17 dopants in Si, Ge, diamond, GaAs, GaSb and two oxides, the median error in the strain over the dopants' density was 0.25 Å³, or 9%, with every sign right, which passed our check. In those oxides, Nb's in SrTiO₃ was 1% too large, and Sn's in In₂O₃ 37% too small. It has no layered host.", "mean_linear_strain_percent": 0.177, "linear_strain_over_the_dopants'_density_ang3": 1.17, "gap's_further_change_eV": 0.003}, "bands": {"method": "Each method is a self-consistent run in VASP 6.6.1 (our patched build) on the structure above, with a Gaussian smearing of 0.08 eV and no spin–orbit coupling. Our own script unfolds its orbitals by projecting them on the host's Bloch states. A doped cell's band edge is where most of the weight of the host's edge state has gone, so the dopant's own states may lie in the gap beyond it. Where the dopant splits degenerate states, an edge or valley is the mean of those that fold onto one k-point of the cell. Changes are from the same cell with no dopant, and an edge's own shift is against the mean potential at the cores of the host's atoms beyond the dopant's neighbours. A share on an atom is that of the weight within all the atoms' spheres. Carriers count as free where over half of their orbital (or 35%, if that gives a whole number of them) lies on the host's few states nearest the edge, or nearly all on its nearest dozen, and the edge itself holds some. Two filled orbitals that share one such state evenly count as one. The plane waves reach 430 eV, with the PAW files Al_GW, C_GW and Si_GW. The undoped host's Fermi surface for that many carriers comes from fine k-meshes of its primitive cell, in the same method, at 0 K, and gives the rigid bands' values. The unfolded band's shift and slope at 4 pairs of k-points then give the values with the dopant, and those with the same carriers in a uniform background in its place. Those points lie away from the array's Bragg planes, on HSE06's surface for the nearest of 0.5, 1, 2 or 3 carriers in the cell. An ordered array also slows an orbital just by mixing in the host's states that it folds nearby, as a random alloy wouldn't. So the slope is divided by that which the same mixture of up to 14 of the nearest would have in the rigid bands. The Fermi level and the edges keep the array's repulsion between those states, except among nearly level ones, whose mean is taken. The optical mass is ne²/ε₀ωp², with ωp unscreened, so a measured plasma edge lies lower by about √ε∞. It has no enhancement by phonons. None of these functionals has the carriers' dynamical screening, which narrows a real doped crystal's gap, and only the hybrid has part of their exchange. The array folds host states near the valence edge onto each other, and the dopant's self-consistent potential mixes them. The scattering potential is the root-mean-square matrix element between those that first become nearly level, about 0.16 eV from the edge and 0.72 Å⁻¹ apart, times the cell's volume. Where a second band is nearly level at the same wavevector, the mean includes the element with it too, which may be zero by symmetry. In the Born approximation the rate of scattering between them goes as its square. It isn't a mobility, and says nothing of scattering between other states. It's left out where the dopant mixes them strongly with further levels.", "known_error": "The masses missed our check against measured plasma energies: for 10 pairs of host and dopant, HSE06's median error was 32%, and the meta-GGAs' 19 to 34%. In HSE06, Mo in In₂O₃ got no mass, and counts as a miss. P in Ge was within 1%, Sn in In₂O₃ about 10% too light, C in GaAs 45% too heavy, and Nb in SrTiO₃ 65% too light. Two labs' masses for Al in ZnO themselves differ by a factor of 1.8. The rise of the absorption edge, or of the Fermi level over the valence edge, missed our check: for 10 donors in oxides and GaN, HSE06's was always above the measured one, by a median of 0.24 eV, or 82%, and the meta-GGAs' by 0.23 to 0.29 eV. It had the right order in 39 of the 41 pairs of one lab's samples that differ by over 0.05 eV. The gap's narrowing by carriers missed our check: for Si in β-Ga₂O₃ and Zn in GaAs, HSE06 gave only about 12% of that inferred from measurements, and the meta-GGAs about 5%. In our tests on F in ZnO and Al in Si, a cutoff of 620 eV with finer grids moved the meta-GGAs' change of gap, Fermi level and mass by at most 1%. For Al in 54 atoms of Si, a finer k-mesh moved HSE06's by 3%, 1% and under 1%. The array's shape matters. For 147 dopants in two shapes of cell, scaled to one concentration, r²SCAN's change of gap differed by a median of 0.012 eV (28% of it), and for one in ten by over 0.04 eV, or more than its own size. Between two shapes of cell, for 120 donors and acceptors in r²SCAN, the dopant's effect on the Fermi level differed by a median of 0.006 eV (2% of its depth), and for one in ten by over 0.04 eV (9%). Its effect on the mass differed by under 4% of the mass for nine in ten.", "HSE06, a screened hybrid": {"k_mesh": "2×2×2, shifted off Γ", "spin": "It was run without spin.", "outcome": "Each dopant gives 1 free hole to the host's valence band, or 1.5×10²¹ cm⁻³.", "undoped_gap_eV": 2.223, "gap_change_eV": -0.056, "conduction_edge": {"shift_eV": 0.075, "weight_kept_percent": 100, "on_the_dopant_percent": 1.6}, "valence_edge": {"shift_eV": 0.131, "weight_kept_percent": 94, "on_the_dopant_percent": 2.0}, "free_holes": {"with_the_dopant": {"fermi_level_below_the_valence_edge_eV": 0.149, "fermi_level_below_the_conduction_edge_eV": 2.316, "optical_mass_in_electron_masses": 0.705, "unscreened_plasma_energy_eV": 1.72}, "undoped_in_a_uniform_background": {"gap_change_eV": -0.004, "fermi_level_below_the_valence_edge_eV": 0.173, "optical_mass_in_electron_masses": 0.672, "unscreened_plasma_energy_eV": 1.76}, "undoped_with_rigid_bands": {"fermi_level_below_the_valence_edge_eV": 0.164, "optical_mass_in_electron_masses": 0.679, "unscreened_plasma_energy_eV": 1.75, "states_at_the_fermi_level_per_eV_cm3": 1.3e+22}}, "band_at_the_fermi_surface": {"slope_over_the_undoped_band's": 0.96, "at_each_pair_of_k_points": [0.96, 0.97, 0.97, 0.95], "with_only_the_seven_nearest_put_down_to_the_array": 0.92, "with_the_array's_own_slowing": 0.9, "weight_kept_percent": 87, "on_the_dopant_percent": 2.8, "mostly_in_its_shell": "p", "on_the_replaced_atom_when_undoped_percent": 0.9}, "scattering_potential_for_holes_eV_ang3": 33.0}, "r²SCAN, a meta-GGA": {"k_mesh": "6×6×6, shifted off Γ", "spin": "It was run without spin.", "outcome": "Each dopant gives 1 free hole to the host's valence band, or 1.5×10²¹ cm⁻³.", "undoped_gap_eV": 1.72, "gap_change_eV": -0.014, "conduction_edge": {"shift_eV": 0.078, "weight_kept_percent": 99, "on_the_dopant_percent": 1.5}, "valence_edge": {"shift_eV": 0.091, "weight_kept_percent": 94, "on_the_dopant_percent": 2.1}, "free_holes": {"with_the_dopant": {"fermi_level_below_the_valence_edge_eV": 0.138, "fermi_level_below_the_conduction_edge_eV": 1.844, "optical_mass_in_electron_masses": 0.743, "unscreened_plasma_energy_eV": 1.67}, "undoped_in_a_uniform_background": {"gap_change_eV": 0.039, "fermi_level_below_the_valence_edge_eV": 0.158, "optical_mass_in_electron_masses": 0.706, "unscreened_plasma_energy_eV": 1.72}, "undoped_with_rigid_bands": {"fermi_level_below_the_valence_edge_eV": 0.159, "optical_mass_in_electron_masses": 0.703, "unscreened_plasma_energy_eV": 1.72, "states_at_the_fermi_level_per_eV_cm3": 1.3e+22}, "rigid_bands'_change_with_spin_orbit_coupling": {"fermi_level's_depth_eV": 0.005, "optical_mass_percent": 0}}, "band_at_the_fermi_surface": {"slope_over_the_undoped_band's": 0.95, "at_each_pair_of_k_points": [0.94, 0.95, 0.95, 0.94], "with_only_the_seven_nearest_put_down_to_the_array": 0.91, "with_the_array's_own_slowing": 0.88, "weight_kept_percent": 86, "on_the_dopant_percent": 2.8, "mostly_in_its_shell": "p", "on_the_replaced_atom_when_undoped_percent": 0.8}, "scattering_potential_for_holes_eV_ang3": 30.0}, "TASK, a meta-GGA made for band gaps": {"k_mesh": "6×6×6, shifted off Γ", "spin": "It was run without spin.", "outcome": "Each dopant gives 1 free hole to the host's valence band, or 1.5×10²¹ cm⁻³.", "undoped_gap_eV": 1.99, "gap_change_eV": -0.01, "conduction_edge": {"shift_eV": 0.08, "weight_kept_percent": 99, "on_the_dopant_percent": 1.4}, "valence_edge": {"shift_eV": 0.09, "weight_kept_percent": 95, "on_the_dopant_percent": 1.8}, "free_holes": {"with_the_dopant": {"fermi_level_below_the_valence_edge_eV": 0.144, "fermi_level_below_the_conduction_edge_eV": 2.124, "optical_mass_in_electron_masses": 0.706, "unscreened_plasma_energy_eV": 1.72}, "undoped_in_a_uniform_background": {"gap_change_eV": 0.041, "fermi_level_below_the_valence_edge_eV": 0.165, "optical_mass_in_electron_masses": 0.671, "unscreened_plasma_energy_eV": 1.76}, "undoped_with_rigid_bands": {"fermi_level_below_the_valence_edge_eV": 0.166, "optical_mass_in_electron_masses": 0.668, "unscreened_plasma_energy_eV": 1.77, "states_at_the_fermi_level_per_eV_cm3": 1.3e+22}}, "band_at_the_fermi_surface": {"slope_over_the_undoped_band's": 0.95, "at_each_pair_of_k_points": [0.94, 0.95, 0.95, 0.94], "with_only_the_seven_nearest_put_down_to_the_array": 0.91, "with_the_array's_own_slowing": 0.89, "weight_kept_percent": 87, "on_the_dopant_percent": 2.5, "mostly_in_its_shell": "p", "on_the_replaced_atom_when_undoped_percent": 0.8}, "scattering_potential_for_holes_eV_ang3": 30.0}, "LAK, a meta-GGA made for gaps and bonding": {"k_mesh": "6×6×6, shifted off Γ", "spin": "It was run without spin.", "outcome": "Each dopant gives 1 free hole to the host's valence band, or 1.5×10²¹ cm⁻³.", "undoped_gap_eV": 2.134, "gap_change_eV": -0.021, "conduction_edge": {"shift_eV": 0.075, "weight_kept_percent": 99, "on_the_dopant_percent": 1.6}, "valence_edge": {"shift_eV": 0.096, "weight_kept_percent": 94, "on_the_dopant_percent": 2.2}, "free_holes": {"with_the_dopant": {"fermi_level_below_the_valence_edge_eV": 0.14, "fermi_level_below_the_conduction_edge_eV": 2.252, "optical_mass_in_electron_masses": 0.745, "unscreened_plasma_energy_eV": 1.67}, "undoped_in_a_uniform_background": {"gap_change_eV": 0.041, "fermi_level_below_the_valence_edge_eV": 0.162, "optical_mass_in_electron_masses": 0.705, "unscreened_plasma_energy_eV": 1.72}, "undoped_with_rigid_bands": {"fermi_level_below_the_valence_edge_eV": 0.163, "optical_mass_in_electron_masses": 0.702, "unscreened_plasma_energy_eV": 1.72, "states_at_the_fermi_level_per_eV_cm3": 1.3e+22}}, "band_at_the_fermi_surface": {"slope_over_the_undoped_band's": 0.94, "at_each_pair_of_k_points": [0.94, 0.95, 0.95, 0.94], "with_only_the_seven_nearest_put_down_to_the_array": 0.9, "with_the_array's_own_slowing": 0.87, "weight_kept_percent": 86, "on_the_dopant_percent": 2.9, "mostly_in_its_shell": "p", "on_the_replaced_atom_when_undoped_percent": 0.9}, "scattering_potential_for_holes_eV_ang3": 31.0}, "agreement": "The methods agree on the number of free carriers. At the undoped lattice the gap narrows in HSE06, r²SCAN and LAK, and changes by no more than 0.01 eV in TASK. Against the rigid bands', the optical mass changes by no more than 8% in HSE06, r²SCAN, TASK and LAK."}, "run_times": ["PBEsol relaxation of a doped cell in VASP, 6 runs (64 atoms): 125 to 283 s each on 8 vCPUs (AMD EPYC).", "r²SCAN relaxation of a doped cell in VASP (64 atoms): 523 s on 16 vCPUs (Intel Xeon).", "r²SCAN relaxation of a doped cell in VASP (64 atoms): 1,295 s on 32 vCPUs (AMD EPYC).", "r²SCAN bands of the doped cell in VASP (64 atoms): 1,268 s on 16 vCPUs (Intel Xeon).", "r²SCAN stress of the doped cell in VASP (64 atoms): 467 s on 8 vCPUs (AMD EPYC).", "r²SCAN stress of the undoped cell in VASP (64 atoms): 583 s on 8 vCPUs (AMD EPYC).", "r²SCAN bands of the undoped cell in VASP (64 atoms): 522 s on 16 vCPUs (AMD EPYC).", "r²SCAN bands of the undoped cell with carriers in a uniform background in VASP (64 atoms): 533 s on 16 vCPUs (AMD EPYC).", "TASK bands of the doped cell in VASP (64 atoms): 395 s on 16 vCPUs (AMD EPYC).", "TASK bands of the undoped cell in VASP (64 atoms): 516 s on 16 vCPUs (AMD EPYC).", "TASK bands of the undoped cell with carriers in a uniform background in VASP (64 atoms): 526 s on 16 vCPUs (AMD EPYC).", "LAK bands of the doped cell in VASP (64 atoms): 415 s on 16 vCPUs (AMD EPYC).", "LAK bands of the undoped cell in VASP (64 atoms): 555 s on 16 vCPUs (AMD EPYC).", "LAK bands of the undoped cell with carriers in a uniform background in VASP (64 atoms): 528 s on 16 vCPUs (AMD EPYC).", "HSE06 bands of the doped cell in VASP (64 atoms): 1,228 s on 32 vCPUs (AMD EPYC).", "HSE06 bands of the undoped cell in VASP (64 atoms): 884 s on 32 vCPUs (AMD EPYC).", "HSE06 bands of the undoped cell with carriers in a uniform background in VASP (64 atoms): 770 s on 32 vCPUs (AMD EPYC)."]}